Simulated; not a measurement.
{"series": "Exchange of hydroxide, oxide or water for C₃H₄O₄, to give M(V) with 2 × malonate, at a net charge of 0", "what_changes": "the element M", "about": "These values are gathered from the members' own records, and the series may have further members that aren't given here. A pair of members is compared in the methods that have both. The methods disagree on it if two put it in opposite orders, each by more than any stated margin, and it's otherwise too close to tell if one is within that margin. Signs are counted likewise. A percentage is null where the mean size is within the margin. Agreement between methods doesn't show that they're right.", "quantities": [{"quantity": "log₁₀ K of exchange, with 12 outer waters", "methods_and_checks": ["Single points in def2-TZVPD and SMD water, with any CCSD(T) in a local approximation (DLPNO) and near its basis limit, on B3LYP-D4's structures and vibrations of the lowest forms that a learned potential proposed, at 25 °C. Any CCSD(T) has ωB97M-V's outer waters. All methods share their arrangements, which scatter by about 6 kJ/mol a solute, so small differences between members may be chance. We found too few measured constants of this sort to check it. As a rough guide, this is the check of our binding constants. Against 553 binding constants that were measured, or follow from measured constants, ωB97M-V's values with 12 outer waters were 2.5 powers of ten off on average (50% of their mean size), with a mean error of +1.8."], "members": [{"member": "Nb", "note": "[NbO(C₃H₂O₄)(OH)(H₂O)₂] + C₃H₄O₄ ⇌ [NbO(C₃H₂O₄)(C₃H₃O₄)(H₂O)₂] + H₂O.", "ωB97M-V": 0.7, "PBE0-D3(BJ)": -1.3, "r²SCAN-D4": -0.7}, {"member": "Ta", "note": "[Ta(C₃H₂O₄)(OH)₃(H₂O)] + C₃H₄O₄ ⇌ [Ta(C₃H₂O₄)(C₃H₃O₄)(OH)₂(H₂O)] + H₂O.", "ωB97M-V": -1.0, "PBE0-D3(BJ)": -1.1, "r²SCAN-D4": -1.7}], "agreement": {"margin": 0.5, "all methods": {"on_each_member's_sign": {"agree": 1, "disagree": 1}, "on_each_pair's_order": {"agree": 0, "disagree": 0, "too_close_to_tell": 1}}, "PBE0-D3(BJ) against ωB97M-V": {"on_each_member's_sign": {"agree": 1, "disagree": 1}, "on_each_pair's_order": {"agree": 0, "disagree": 0, "too_close_to_tell": 1}, "mean_difference": -1.05, "mean_absolute_difference_as_percent_of_the_mean_size": 123.5, "mean_absolute_difference_in_changes_between_members_as_percent_of_their_mean_size": 111.8}, "r²SCAN-D4 against ωB97M-V": {"on_each_member's_sign": {"agree": 1, "disagree": 1}, "on_each_pair's_order": {"agree": 1, "disagree": 0}, "mean_difference": -1.05, "mean_absolute_difference_as_percent_of_the_mean_size": 123.5, "mean_absolute_difference_in_changes_between_members_as_percent_of_their_mean_size": 41.2}}}, {"quantity": "log₁₀ K of exchange, with no outer waters", "methods_and_checks": ["Single points in def2-TZVPD and SMD water, with any CCSD(T) in a local approximation (DLPNO) and near its basis limit, on B3LYP-D4's structures and vibrations of the lowest forms that a learned potential proposed, at 25 °C. Each species' form was chosen by ωB97M-V, allowing for outer waters, and so needn't be its lowest without them, or in another method. We found too few measured constants of this sort to check it. As a rough guide, this is the check of our binding constants. Against 553 binding constants that were measured, or follow from measured constants, ωB97M-V's values with no outer waters were 9.3 powers of ten off on average (185% of their mean size), with a mean error of +9.3."], "members": [{"member": "Nb", "note": "[NbO(C₃H₂O₄)(OH)(H₂O)₂] + C₃H₄O₄ ⇌ [NbO(C₃H₂O₄)(C₃H₃O₄)(H₂O)₂] + H₂O.", "ωB97M-V": 1.0, "PBE0-D3(BJ)": 0.5, "r²SCAN-D4": 1.5, "LC-ωPBE-D3(BJ)": 0.6}, {"member": "Ta", "note": "[Ta(C₃H₂O₄)(OH)₃(H₂O)] + C₃H₄O₄ ⇌ [Ta(C₃H₂O₄)(C₃H₃O₄)(OH)₂(H₂O)] + H₂O.", "ωB97M-V": -2.9, "PBE0-D3(BJ)": -3.1, "r²SCAN-D4": -2.8, "LC-ωPBE-D3(BJ)": -3.3}], "agreement": {"margin": 0.5, "all methods": {"on_each_member's_sign": {"agree": 1, "disagree": 0, "too_close_to_tell": 1}, "on_each_pair's_order": {"agree": 1, "disagree": 0}}, "PBE0-D3(BJ) against ωB97M-V": {"on_each_member's_sign": {"agree": 1, "disagree": 0, "too_close_to_tell": 1}, "on_each_pair's_order": {"agree": 1, "disagree": 0}, "mean_difference": -0.35, "mean_absolute_difference_as_percent_of_the_mean_size": 17.9, "mean_absolute_difference_in_changes_between_members_as_percent_of_their_mean_size": 7.7}, "r²SCAN-D4 against ωB97M-V": {"on_each_member's_sign": {"agree": 2, "disagree": 0}, "on_each_pair's_order": {"agree": 1, "disagree": 0}, "mean_difference": 0.3, "mean_absolute_difference_as_percent_of_the_mean_size": 15.4, "mean_absolute_difference_in_changes_between_members_as_percent_of_their_mean_size": 10.3}, "LC-ωPBE-D3(BJ) against ωB97M-V": {"on_each_member's_sign": {"agree": 2, "disagree": 0}, "on_each_pair's_order": {"agree": 1, "disagree": 0}, "mean_difference": -0.4, "mean_absolute_difference_as_percent_of_the_mean_size": 20.5, "mean_absolute_difference_in_changes_between_members_as_percent_of_their_mean_size": 0.0}}}, {"quantity": "the product's shortest bond from the centre to that ligand, in Å", "methods_and_checks": ["B3LYP-D4 in C-PCM water, with no outer waters. Each species' form was chosen by ωB97M-V, allowing for outer waters, and so needn't be its lowest without them, or in another method."], "members": [{"member": "Nb", "note": "In [NbO(C₃H₂O₄)(C₃H₃O₄)(H₂O)₂].", "B3LYP-D4": 2.023}, {"member": "Ta", "note": "In [Ta(C₃H₂O₄)(C₃H₃O₄)(OH)₂(H₂O)].", "B3LYP-D4": 1.999}]}]}